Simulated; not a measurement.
{"formula": "Sc4Mg3Au", "space_group": "P4/mmm", "property": "Bader charges", "method": {"name": "r²SCAN, with Bader's analysis of the density", "program": "our DFT code", "known_error": "In our tests on over 100 crystals, our DFT code's and VASP's mean charges of an element differed by 0.01 e in the median, and by about 0.3 e at most, in perchlorates, where our DFT code's match a calculation with all the electrons."}, "notes": ["Sites are numbered by element in the order of the structure's list, and are given only where an element's atoms differ by 0.05 e or more.", "A Bader charge is not an oxidation state: in a salt it's usually smaller, and in an alloy it also counts how the atoms share the space.", "Our own script averages the atoms' charges, and gives any maximum of the density on a bond between two like atoms of a non-metal or metalloid to those atoms.", "Electrons between the atoms, as in an electride, count as an atom's unless the density has a maximum there.", "The values leave out spin–orbit coupling."], "caution": "The crystal's structure or ground state is in some doubt; see the notes after the results.", "values": {"mean_charges_e": {"Sc": 1.12, "Mg": -0.71, "Au": -2.36}, "charges_of_unlike_sites_e": {"Sc1": 0.92, "Sc2": 1.33, "Mg1": -0.79, "Mg2": -0.67}, "mean_basin_volumes_Å3": {"Sc": 16.1, "Mg": 25.9, "Au": 34.3}}, "structure": {"cell": {"a": 3.523, "c": 14.222}, "sites": [["Sc", "2g", 0, 0, 0.132], ["Sc", "2g", 0, 0, 0.3895], ["Mg", "1c", 0.5, 0.5, 0], ["Mg", "2h", 0.5, 0.5, 0.2584], ["Au", "1d", 0.5, 0.5, 0.5]], "relaxed_in": "r²SCAN", "starting_structure": "a calculated one from the Alexandria database"}, "ground_state": {"method": "r²SCAN", "program": "our DFT code", "energy_above_hull_meV_per_atom": 38, "magnetic_order": "antiferromagnetic", "kind_of_order_is_decided_in_this_method": false}, "notes_on_the_results": {"notes": ["The remaining notes are on the crystal's structure and ground state.", "The magnetic order is undecided, since the lowest states are too close to rank with confidence. DFT often gives a metal weak moments that the real one lacks, so this one's may not be real."]}, "run_times": {"this_property": ["Our DFT code, r²SCAN single point with Bader charges (8 atoms, 484 k-points, spin-polarised): 2.1 min on 4 vCPUs (AMD EPYC)."]}}